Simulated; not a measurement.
{"formula": "Ti5Zn3", "space_group": "P4/mmm", "property": "Bader charges", "method": {"name": "r²SCAN, with Bader's analysis of the density", "program": "our DFT code", "known_error": "In our tests on over 100 crystals, our DFT code's and VASP's mean charges of an element differed by 0.01 e in the median, and by about 0.3 e at most, in perchlorates, where our DFT code's match a calculation with all the electrons."}, "notes": ["A Bader charge is not an oxidation state: in a salt it's usually smaller, and in an alloy it also counts how the atoms share the space.", "Our own script averages the atoms' charges, and gives any maximum of the density on a bond between two like atoms of a non-metal or metalloid to those atoms.", "Electrons between the atoms, as in an electride, count as an atom's unless the density has a maximum there.", "The remaining notes are on the crystal's structure and ground state.", "r²SCAN can give a metal moments that are too large, or that the real one lacks, and can choose the wrong order."], "caution": "Some of these results are doubtful; see the notes after them.", "structure": {"cell": {"a": 2.984, "c": 14.297}, "sites": [["Ti", "1a", 0, 0, 0], ["Ti", "2g", 0, 0, 0.2472], ["Ti", "2h", 0.5, 0.5, 0.3765], ["Zn", "1b", 0, 0, 0.5], ["Zn", "2h", 0.5, 0.5, 0.1232]], "relaxed_in": "r²SCAN", "starting_structure": "a calculated one from the Alexandria database"}, "values": {"mean_charges_e": {"Ti": null, "Zn": -1.11}, "mean_basin_volumes_Å3": {"Ti": 13.3, "Zn": 19.3}, "electrons_outside_the_atoms_per_formula_unit": null}, "ground_state": {"method": "r²SCAN", "program": "our DFT code", "energy_above_hull_meV_per_atom": 3, "magnetic_order": "ferromagnetic", "kind_of_order_is_decided_in_this_method": false}, "notes_on_the_results": {"notes": ["The density has maxima away from the nuclei, whose 0.64 electrons per formula unit belong to no atom.", "Some are so faint that a small change of the density could remove them. Ti has +0.79 e with them and about +0.66 without, so its charge is not settled.", "The basins leave out 2% of the cell, where the density is under 0.001 electrons per bohr³ or belongs to no atom.", "The remaining notes are on the crystal's structure and ground state.", "The magnetic order is undecided, since the lowest states are too close to rank with confidence."]}, "run_times": {"this_property": ["Our DFT code, r²SCAN single point with Bader charges, 2 runs (8 atoms, 1,024 k-points, spin-polarised): 26 to 58 s each on 16 vCPUs (AMD EPYC)."]}}